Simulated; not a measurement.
{"formula": "BaPdAgSb2", "space_group": "I-4m2", "property": "plasma frequency and Fermi velocity", "method": {"name": "r²SCAN+rVV10", "program": "The DFT code and BoltzTraP2 26.3.1", "known_error": "In our tests on 28 metals, its plasma frequencies missed the measured ones by 13% in the median and were mostly too high, most of all in the magnets Fe and FeSn, at 1.7 and 2.6 times the measured."}, "notes": ["BoltzTraP2 interpolated the bands from 153 irreducible k-points. The sums over the Fermi surface are at 300 K, without spin–orbit coupling. The plasma frequency is Drude's, unscreened. All electrons are taken to have one mean free path λ, which isn't calculated. Correlations that make electrons heavier are left out."], "values": {"plasma_frequency_eV": 4.03, "rms_fermi_velocity_1e5_m_per_s": 7.58, "resistivity_times_mean_free_path_1e-16_ohm_m2": 23.3, "lowest_plasma_frequency_eV": 3.97, "highest_plasma_frequency_eV": 4.07, "resistivity_times_mean_free_path_along_best_axis_1e-16_ohm_m2": 23.3, "resistivity_times_mean_free_path_along_worst_axis_1e-16_ohm_m2": 23.3}, "structure": {"cell": {"a": 4.74, "c": 11.392}, "sites": [["Ba", "2a", 0, 0, 0], ["Pd", "2c", 0, 0.5, 0.25], ["Ag", "2d", 0, 0.5, 0.75], ["Sb", "4e", 0, 0, 0.3726]], "relaxed_in": "r²SCAN+rVV10", "starting_structure": "a calculated one from the Alexandria database"}, "ground_state": {"method": "r²SCAN+rVV10", "program": "dft", "energy_above_hull_meV_per_atom": 64, "magnetic_order": "none"}, "notes_on_the_results": {"notes": ["The plasma frequency is 4.07 eV in the ab plane and 3.97 along c, with a root mean square of 4.03. On their own k-mesh, these sums have 0.28 states per eV and atom at the Fermi level.", "The remaining notes are on the crystal's structure and ground state.", "The crystal lies 64 meV per atom above another structure of this formula, one from OQMD in space group P4/nmm."]}, "run_times": {"this_property": ["r²SCAN+rVV10 single point with band energies, 2 runs (5 atoms, 400 k-points): 21 s (bands at 65 k-points) and 31 s (bands at 153 k-points) on 4 vCPUs (Intel Xeon).", "r²SCAN+rVV10 single point with band energies (5 atoms, 400 k-points, bands at 320 k-points): 20 s on 16 vCPUs (Intel Xeon).", "BoltzTraP2, band interpolation and Boltzmann transport, 2 runs (5 atoms, 4 bands): 5 s (65 irreducible k-points) and 5 s (153 irreducible k-points) on 4 vCPUs (AMD EPYC).", "Together these used 9.5 vCPU-minutes."]}}